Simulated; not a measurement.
{"formula": "Li2Yb5O4(BO3)3", "space_group": "P2_1/m", "property": "band gap", "method": {"name": "HSE06, without phonons or spin–orbit coupling", "program": "dft", "known_error": "In our tests HSE06 gave no result for about one crystal in 500."}, "notes": ["The remaining notes are on the crystal's structure and ground state.", "r²SCAN binds trivalent Yb too weakly, by about 0.6 eV for each Yb atom beyond its usual error, and divalent YbCl₂ by 0.4, in our tests against measurement. It also puts Yb's filled 4f levels too high, which narrows the gap of a compound of divalent Yb or closes it.", "Beside the open 4f shell of trivalent Ce, Eu or Yb, the gap in r²SCAN usually opens at the 4f levels, and was 4 to 8 times too narrow in our tests on five oxides.", "With spin–orbit coupling a gap in r²SCAN is usually too narrow, so it needn't be nearer the real one than the gap without.", "r²SCAN can choose the wrong magnetic order, or give one to a crystal that really has none."], "caution": "The crystal's structure or ground state is in some doubt; see the notes after the results.", "values": {"band_gap_eV": null}, "structure": {"cell": {"a": 10.101, "b": 3.518, "c": 15.563, "beta": 105.1}, "sites": [["Li", "2e", 0.1144, 0.25, 0.054], ["Li", "2e", 0.7419, 0.25, 0.749], ["Yb", "2e", 0.0198, 0.25, 0.3013], ["Yb", "2e", 0.1406, 0.25, 0.5622], ["Yb", "2e", 0.3121, 0.25, 0.7941], ["Yb", "2e", 0.5361, 0.25, 0.3722], ["Yb", "2e", 0.6441, 0.25, 0.9988], ["B", "2e", 0.4066, 0.25, 0.1834], ["B", "2e", 0.7133, 0.25, 0.5765], ["B", "2e", 0.9094, 0.25, 0.1098], ["O", "2e", 0.0403, 0.25, 0.1615], ["O", "2e", 0.1101, 0.25, 0.7038], ["O", "2e", 0.3313, 0.25, 0.0963], ["O", "2e", 0.3458, 0.25, 0.2525], ["O", "2e", 0.3505, 0.25, 0.6548], ["O", "2e", 0.4197, 0.25, 0.9378], ["O", "2e", 0.5491, 0.25, 0.2078], ["O", "2e", 0.5804, 0.25, 0.5843], ["O", "2e", 0.7359, 0.25, 0.4925], ["O", "2e", 0.7962, 0.25, 0.1478], ["O", "2e", 0.8221, 0.25, 0.6523], ["O", "2e", 0.8779, 0.25, 0.0182], ["O", "2e", 0.9856, 0.25, 0.4321]], "relaxed_in": "r²SCAN", "starting_structure": "a measured one from the Crystallography Open Database"}, "ground_state": {"method": "r²SCAN", "program": "dft", "energy_above_hull_meV_per_atom": 11, "band_gap_eV": 0.6, "band_gap_with_spin_orbit_eV": 0.44, "magnetic_order": "ferrimagnetic", "kind_of_order_is_decided_in_this_method": false}, "notes_on_the_results": {"notes": ["HSE06 gave no result. The electrons did not reach self-consistency.", "The remaining notes are on the crystal's structure and ground state.", "The magnetic order is undecided, since the lowest states are too close to rank with confidence.", "The ground state's band edges weren't searched for again with spin–orbit coupling, so its gap with that may be too wide."]}, "run_times": {"this_property": ["HSE06 single point with band energies, with its SCF unconverged, 2 runs (46 atoms, 18 k-points, bands at 6 k-points, spin-polarised): 3.1 to 5.0 min each on 32 vCPUs (AMD EPYC)."]}}